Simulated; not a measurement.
{"formula": "PbBi2S4", "space_group": "Pnma", "property": "relaxed structure and ground state", "method": {"name": "BEEF-vdW", "program": "VASP 6.6.1", "in_general": "The crystal is relaxed with density functional theory in VASP, a plane-wave PAW code, using BEEF-vdW, a nonlocal van der Waals functional that was trained on molecules, solids and surfaces, with spin. DFT starts from a learned potential's guess (PET-MAD or PET-OMat) where that lies near the starting structure, and from the starting structure too where the guess goes far. A few collinear magnetic orders are tried wherever a moment survives, and the relaxation keeps the starting symmetry unless such an order lowers it. All this is at 0 K, for perfectly ordered crystals, without zero-point energy, spin–orbit coupling or a Hubbard U. VASP gives the energies, forces and stresses, and our own optimiser moves the atoms and the cell, with the stress corrected for the finite cutoff.", "caveats": ["Spin–orbit coupling, which is left out, may narrow or close this gap. In our tests on 266 insulators with bismuth, pooled over methods from PBE and r²SCAN to hybrids and G₀W₀, it took 0.45 eV off the gap in the median, and up to 1.7."]}, "values": {"volume_Å3_per_atom": 27.33, "density_g_per_cm3": 6.54, "formation_energy_eV_per_atom": -0.444, "band_gap_eV": 1.17, "least_direct_gap_eV": 1.39, "magnetic_order": "none"}, "structure": {"cell": {"a": 12.462, "b": 4.096, "c": 14.992}, "sites": [["Pb", "4c", 0.2202, 0.25, 0.168], ["Bi", "4c", 0.0786, 0.25, 0.8992], ["Bi", "4c", 0.0641, 0.25, 0.3913], ["S", "4c", -0.0045, 0.25, 0.2121], ["S", "4c", 0.0815, 0.25, 0.5833], ["S", "4c", 0.2846, 0.25, 0.8132], ["S", "4c", 0.3675, 0.25, 0.5278]], "relaxed_in": "BEEF-vdW", "starting_structure": "a measured one from the Crystallography Open Database", "before_relaxation": {"space_group": "Pnma", "cell": {"a": 11.802, "b": 4.076, "c": 14.569}, "sites": [["Pb", "4c", 0.2467, 0.25, 0.1526], ["Bi", "4c", 0.0681, 0.25, 0.8906], ["Bi", "4c", 0.1019, 0.25, 0.4053], ["S", "4c", 0.0174, 0.25, 0.2117], ["S", "4c", 0.0532, 0.25, 0.5931], ["S", "4c", 0.2587, 0.25, 0.7972], ["S", "4c", 0.3356, 0.25, 0.5161]]}}, "measured": ["Measured at an unlisted temperature: a = 11.802 Å, b = 4.076 Å and c = 14.569 Å (Olsen et al., Physics and Chemistry of Minerals, 2007; COD 9010916). The relaxed volume is 9.2% larger. In the measured cell, the relaxed fractional coordinates put the farthest atom 0.49 Å from its measured place."], "notes_on_the_results": {"notes": ["Relaxed PbBi₂S₄: space group Pnma, 28 atoms in the primitive cell, 27.33 Å³ per atom, 6.54 g/cm³", "Neighbours: Pb has 7 S at 2.88 to 3.45 Å [1 more S at 3.87 Å]. Bi1 has 6 S at 2.80 to 2.89 Å [BiS₆ octahedron, angles 86 to 95°]. Bi2 has 6 S at 2.76 to 3.02 Å [BiS₆ octahedron, angles 80 to 110°]. S1 has 3 Bi (2 at 2.80 and 1 at 2.82 Å) and 1 Pb at 2.88 Å. S2 has 3 Bi (2 at 2.76 and 1 at 2.89 Å) and 2 Pb at 3.45 Å. S3 has 3 Bi (1 at 2.87 and 2 at 3.02 Å) and 2 Pb at 2.99 Å. S4 has 3 Bi (1 at 2.85 and 2 at 2.89 Å) and 2 Pb at 3.13 Å. The shortest Pb–Bi distance is 3.87 Å.", "DFT ends in this structure both from the starting structure and from a learned potential's guess.", "Formation energy: −0.444 eV per atom, from fcc Pb (space group Fm-3m), rhombohedral Bi (space group R-3m) and orthorhombic S₈ (space group Fddd).", "Magnetism: no moments survive from a start with parallel spins.", "Band gap (BEEF-vdW): 1.17 eV, indirect, from a point near k = (0, 0.43, 0) to Γ. The least direct gap is 1.39 eV, at a point near k = (0, 0, 0.33). Spin–orbit coupling, which is left out, may narrow or close this gap. In our tests on 266 insulators with bismuth, pooled over methods from PBE and r²SCAN to hybrids and G₀W₀, it took 0.45 eV off the gap in the median, and up to 1.7. Here k is in the reciprocal axes of the conventional cell."]}, "run_times": {"this_calculation": ["The learned potential PET-MAD, first guess at the structure, which DFT may not use (28 atoms): 10 s on 4 vCPUs (AMD EPYC).", "VASP, BEEF-vdW single point, 2 runs (28 atoms, 8 k-points, spin-polarised, light settings): 1.9 to 4.4 min each on 32 vCPUs.", "The learned potential PET-OMat, finite-difference Hessian to precondition DFT's relaxation, 3 runs (28 atoms): 9 to 15 s each on 4 vCPUs, summing to 37 s.", "VASP, BEEF-vdW relaxation, 3 runs (28 atoms): from 11 min (8 k-points, 6 steps) to 19 min (28 k-points, 3 steps) on 32 vCPUs (AMD EPYC), summing to 47 min.", "VASP, BEEF-vdW single point with band energies (28 atoms, 12 k-points, bands at 68 k-points): 19 min on 32 vCPUs (AMD EPYC).", "Together these used 38 vCPU-hours."]}}